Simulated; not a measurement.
{"formula": "Sc2InPuO8", "space_group": "Cmmm", "property": "electric field gradients and quadrupole couplings", "method": {"name": "r²SCAN+U (U = 1 eV on Pu)", "program": "dft", "known_error": "In our tests on 74 crystals, none a known magnet or with a U, 83 quadrupole couplings lay typically 10% from the measured ones, but small ones can be far off, and in four salts with nearly degenerate d orbitals Fe's Mössbauer splittings were mostly 1.6 to 3 times too large."}, "notes": ["The gradients are for atoms at rest. Vzz is the tensor's principal value of largest size. A coupling is the size of eQVzz/h, for the isotope's tabulated quadrupole moment Q (Stone, IAEA, INDC(NDS)-0833, 2021). A site's number counts its element's sites in the structure's order.", "Spin–orbit coupling is left out, which can move the gradients at and beside In and Pu. In our tests it moved some heavy elements' by next to nothing, and Bi's in Bi₂Se₃ by over half.", "The gradients are those of the magnetic state, whose order, uneven filling of the orbitals or slight distortion can give a site a gradient or an asymmetry that the structure's symmetry forbids. Where it makes a site's atoms differ, the largest is given. An NQR line leaves out the hyperfine field of that order, which would split it.", "The remaining notes are on the crystal's structure and ground state.", "With spin–orbit coupling a gap in r²SCAN+U is usually too narrow, so it needn't be nearer the real one than the gap without.", "r²SCAN+U can choose the wrong magnetic order, or give one to a crystal that really has none."], "caution": "Some of these results are doubtful; see the notes after them.", "values": {"sites": {"Sc": {"Vzz_1e21_V_per_m2": -2.62, "asymmetry": 0.17, "isotope": "45Sc", "quadrupole_coupling_size_MHz": 13.9, "highest_NQR_line_MHz": 2.97}, "In": {"Vzz_1e21_V_per_m2": -17.7, "asymmetry": 0.55, "Vzz_axis": "along a (towards a neighbouring O)", "isotope": "115In", "quadrupole_coupling_size_MHz": 330, "highest_NQR_line_MHz": 53.6}, "Pu": {"Vzz_1e21_V_per_m2": null}, "O1": {"Vzz_1e21_V_per_m2": 5.16, "asymmetry": 0.03, "isotope": "17O", "quadrupole_coupling_size_MHz": 3.19, "highest_NQR_line_MHz": 0.958}, "O2": {"Vzz_1e21_V_per_m2": 5.94, "asymmetry": 0.27, "isotope": "17O", "quadrupole_coupling_size_MHz": 3.67, "highest_NQR_line_MHz": 1.09}, "O3": {"Vzz_1e21_V_per_m2": 4.98, "asymmetry": 0.97, "isotope": "17O", "quadrupole_coupling_size_MHz": 3.08, "highest_NQR_line_MHz": 0.819}}}, "structure": {"cell": {"a": 6.702, "b": 6.941, "c": 6.574}, "sites": [["Sc", "4k", 0, 0, 0.2361], ["In", "2b", 0.5, 0, 0], ["Pu", "2c", 0.5, 0, 0.5], ["O", "4g", 0.1932, 0, 0], ["O", "4h", 0.2054, 0, 0.5], ["O", "8n", 0, 0.3047, 0.2722]], "relaxed_in": "r²SCAN+U (U = 1 eV on Pu)", "starting_structure": "a calculated one from the Alexandria database"}, "ground_state": {"method": "r²SCAN+U", "program": "dft", "energy_above_hull_meV_per_atom": 123, "magnetic_order": "antiferromagnetic"}, "notes_on_the_results": {"notes": ["In 10²¹ V/m², Vzz comes out as −13.2 (asymmetry 0.87) at Pu. That isn't given as a value, since the f shell may be partly filled, and this calculation can't be relied on for which of its orbitals are filled.", "By Löwdin's projections, In's p orbital along the axis of Vzz holds 0.40 electrons, and the two across it 0.37 each on average. These counts move charge from anions to cations, so they compare only between sites with like neighbours, and to about 0.03 electron. In our tests an imbalance of under 0.2 electron followed the gradient poorly.", "Where the asymmetry is near 1, Vzz's sign and axis say little.", "The remaining notes are on the crystal's structure and ground state.", "The ground state's moments on plutonium are the spins alone, without the orbital moments that spin–orbit coupling brings. The real moments on plutonium, and their order, may be quite different, or they may vanish.", "The electrons with a U may settle in several states, and this is the lowest that a search found in this cell."]}, "run_times": {"this_property": ["r²SCAN+U single point with electric field gradients (24 atoms, 128 k-points, spin-polarised): 52 s on 16 vCPUs (Intel Xeon).", "r²SCAN+U single point (24 atoms, 128 k-points, spin-polarised): 79 s on 16 vCPUs (Intel Xeon).", "Together these used 35 vCPU-minutes."]}}